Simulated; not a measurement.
{"formula": "HfCo6Ga6", "space_group": "Immm", "property": "Bader charges", "method": {"name": "r²SCAN, with Bader's analysis of the density", "program": "our DFT code", "known_error": "In our tests on over 100 crystals, our DFT code's and VASP's mean charges of an element differed by 0.01 e in the median, and by about 0.3 e at most, in perchlorates, where our DFT code's match a calculation with all the electrons."}, "notes": ["Sites are numbered by element in the order of the structure's list, and are given only where an element's atoms differ by 0.05 e or more.", "A Bader charge is not an oxidation state: in a salt it's usually smaller, and in an alloy it also counts how the atoms share the space.", "Our own script averages the atoms' charges, and gives any maximum of the density on a bond between two like atoms of a non-metal or metalloid to those atoms.", "Electrons between the atoms, as in an electride, count as an atom's unless the density has a maximum there.", "The values leave out spin–orbit coupling.", "The remaining notes are on the crystal's structure and ground state.", "r²SCAN puts the magnetic metals Cr, Fe and Co too low in energy beside many of their compounds, so one that has been made can seem unstable, most of all where that element is among its competing phases.", "r²SCAN can give a metal moments that are too large, or that the real one lacks, and can choose the wrong order."], "structure": {"cell": {"a": 4.929, "b": 8.295, "c": 8.437}, "sites": [["Hf", "2a", 0, 0, 0], ["Co", "4h", 0, 0.2617, 0.5], ["Co", "8k", 0.25, 0.25, 0.25], ["Ga", "4g", 0, 0.3405, 0], ["Ga", "4i", 0, 0, 0.344], ["Ga", "4j", 0.5, 0, 0.183]], "relaxed_in": "r²SCAN", "starting_structure": "a calculated one from the Alexandria database"}, "values": {"mean_charges_e": {"Hf": 1.63, "Co": -0.22, "Ga": -0.05}, "charges_of_unlike_sites_e": {"Ga1": -0.05, "Ga2": 0.04, "Ga3": -0.14}, "mean_basin_volumes_Å3": {"Hf": 14.2, "Co": 12.2, "Ga": 14.2}}, "ground_state": {"method": "r²SCAN", "program": "our DFT code", "energy_above_hull_meV_per_atom": 16, "magnetic_order": "antiferromagnetic"}, "run_times": {"this_property": ["Our DFT code, r²SCAN single point with Bader charges (26 atoms, 250 k-points, spin-polarised): 1.7 min on 16 vCPUs (AMD EPYC)."]}}